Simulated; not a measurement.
{"series": "Core levels of the products of the adsorption of the hydrogen halides on AlN(10-10), with one NH₂ on each top Al and one H on each top N", "what_changes": "the halogen", "about": "These values are gathered from the members' own records, and the series may have further members that aren't given here. A pair of members is compared in the methods that have both. The methods disagree on it if two put it in opposite orders, each by more than any stated margin, and it's otherwise too close to tell if one is within that margin. Signs are counted likewise. A percentage is null where the mean size is within the margin. Agreement between methods doesn't show that they're right.", "quantities": [{"quantity": "shift of the named atom's line from the free molecule's, in eV", "methods_and_checks": ["Plane-wave PAW DFT in VASP 6.6.1, as the difference of total energies with and without a core hole, corrected on a surface for the hole's periodic images. Each functional takes the same structure, which r²SCAN+rVV10 in our DFT code relaxed, mostly from a learned potential's proposal. Each element's binding energies are tied to one measured line, so the functionals' agreement on their size shows little, and it's their changes between members that test them. The runs have a frozen core, and on our test molecules r²SCAN's 2p shifts of Al, Si, P and S were on average 6 to 7% larger than all-electron PySCF's, by up to 0.6 eV, and some metals' were off by as large a share or more. A small shift whose initial- and final-state parts nearly cancel can be off by a larger one. A member with unlike atoms of an element gives the sort that its note names. Unless the quantity names an element, that atom can be of another element from one member to the next, as the one that binds comes first. Outside metals each face has its own zero, its vacuum level, so a change of binding energy between faces includes that of their potentials, and spectra wouldn't show it as it stands. Members can differ in their site and coverage, and their own records have the known errors."], "members": [{"member": "HF", "note": "1s of F (which has no bond to the surface); counted from free HF's F bonded to H; its sort is unchecked against measurements", "r²SCAN": -7.49, "HSE06": -7.65, "PBEsol": -7.4}, {"member": "HCl", "note": "2p3/2 of Cl (which has no bond to the surface); counted from free HCl's Cl bonded to H; its sort is unchecked against measurements", "r²SCAN": -6.09, "HSE06": -6.15, "PBEsol": -5.99}, {"member": "HBr", "note": "3d5/2 of Br (which has no bond to the surface); counted from free HBr's Br bonded to H; its sort is unchecked against measurements", "r²SCAN": -5.66, "HSE06": -5.69, "PBEsol": -5.54}], "agreement": {"margin": 0.1, "all methods": {"on_each_member's_sign": {"agree": 3, "disagree": 0}, "on_each_pair's_order": {"agree": 3, "disagree": 0}}, "HSE06 against r²SCAN": {"on_each_member's_sign": {"agree": 3, "disagree": 0}, "on_each_pair's_order": {"agree": 3, "disagree": 0}, "mean_difference": -0.0833, "mean_absolute_difference_as_percent_of_the_mean_size": 1.3, "mean_absolute_difference_in_changes_between_members_as_percent_of_their_mean_size": 7.1}, "PBEsol against r²SCAN": {"on_each_member's_sign": {"agree": 3, "disagree": 0}, "on_each_pair's_order": {"agree": 3, "disagree": 0}, "mean_difference": 0.103, "mean_absolute_difference_as_percent_of_the_mean_size": 1.6, "mean_absolute_difference_in_changes_between_members_as_percent_of_their_mean_size": 1.6}}}, {"quantity": "shift from the substrate's own line, of a surface atom that the species has changed, in eV", "methods_and_checks": ["Plane-wave PAW DFT in VASP 6.6.1, as the difference of total energies with and without a core hole, corrected on a surface for the hole's periodic images. Each functional takes the same structure, which r²SCAN+rVV10 in our DFT code relaxed, mostly from a learned potential's proposal. Each element's binding energies are tied to one measured line, so the functionals' agreement on their size shows little, and it's their changes between members that test them. The runs have a frozen core, and on our test molecules r²SCAN's 2p shifts of Al, Si, P and S were on average 6 to 7% larger than all-electron PySCF's, by up to 0.6 eV, and some metals' were off by as large a share or more. A small shift whose initial- and final-state parts nearly cancel can be off by a larger one. A member with unlike atoms of an element gives the sort that its note names. Unless the quantity names an element, that atom can be of another element from one member to the next, as the one that binds comes first. Outside metals each face has its own zero, its vacuum level, so a change of binding energy between faces includes that of their potentials, and spectra wouldn't show it as it stands. Members can differ in their site and coverage, and their own records have the known errors."], "members": [{"member": "HF", "note": "1s of surface N bonded to 3 H and Al; its sort is unchecked against measurements", "r²SCAN": 2.99, "HSE06": 2.96, "PBEsol": 2.77}, {"member": "HCl", "note": "1s of surface N bonded to 3 H and Al; its sort is unchecked against measurements", "r²SCAN": 3.16, "HSE06": 3.13, "PBEsol": 2.93}, {"member": "HBr", "note": "1s of surface N bonded to 3 H and Al; its sort is unchecked against measurements", "r²SCAN": 3.11, "HSE06": 3.08, "PBEsol": 2.89}], "agreement": {"margin": 0.1, "all methods": {"on_each_member's_sign": {"agree": 3, "disagree": 0}, "on_each_pair's_order": {"agree": 2, "disagree": 0, "too_close_to_tell": 1}}, "HSE06 against r²SCAN": {"on_each_member's_sign": {"agree": 3, "disagree": 0}, "on_each_pair's_order": {"agree": 2, "disagree": 0, "too_close_to_tell": 1}, "mean_difference": -0.03, "mean_absolute_difference_as_percent_of_the_mean_size": 1.0, "mean_absolute_difference_in_changes_between_members_as_percent_of_their_mean_size": 0.0}, "PBEsol against r²SCAN": {"on_each_member's_sign": {"agree": 3, "disagree": 0}, "on_each_pair's_order": {"agree": 2, "disagree": 0, "too_close_to_tell": 1}, "mean_difference": -0.223, "mean_absolute_difference_as_percent_of_the_mean_size": 7.2, "mean_absolute_difference_in_changes_between_members_as_percent_of_their_mean_size": 5.9}}}]}